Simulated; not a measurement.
{"formula": "Cs2U2W2O13", "space_group": "P-1", "property": "Bader charges", "method": {"name": "r²SCAN, with Bader's analysis of the density", "program": "our DFT code", "known_error": "In our tests on over 100 crystals, our DFT code's and VASP's mean charges of an element differed by 0.01 e in the median, and by about 0.3 e at most, in perchlorates, where our DFT code's match a calculation with all the electrons."}, "notes": ["Sites are numbered by element in the order of the structure's list, and are given only where an element's atoms differ by 0.05 e or more.", "A Bader charge is not an oxidation state: in a salt it's usually smaller, and in an alloy it also counts how the atoms share the space.", "Our own script averages the atoms' charges, and gives any maximum of the density on a bond between two like atoms of a non-metal or metalloid to those atoms.", "The values leave out spin–orbit coupling.", "The remaining notes are on the crystal's structure and ground state.", "Where empty 5f levels set the gap, that in r²SCAN can be far narrower than a hybrid functional's, and we haven't tested it against measurement.", "With spin–orbit coupling a gap in r²SCAN is usually too narrow, so it needn't be nearer the real one than the gap without."], "caution": "The crystal's structure or ground state is in some doubt; see the notes after the results.", "values": {"mean_charges_e": {"Cs": 0.93, "U": 3.07, "W": 3.03, "O": -1.08}, "charges_of_unlike_sites_e": {"O1": -1.01, "O2": -1.03, "O3": -0.94, "O4": -0.96, "O5": -0.95, "O6": -0.97, "O7": -1.18, "O8": -1.2, "O9": -1.2, "O10": -1.2, "O11": -1.1, "O12": -1.2, "O13": -1.11}, "mean_basin_volumes_Å3": {"Cs": 37.5, "U": 14.3, "W": 10.4, "O": 16.6}}, "structure": {"cell": {"a": 7.773, "b": 9.614, "c": 10.308, "alpha": 90.79, "beta": 94.33, "gamma": 109}, "sites": [["Cs", "2i", 0.0831, 0.377, 0.3187], ["Cs", "2i", 0.0922, 0.876, 0.1433], ["U", "2i", 0.4904, 0.6864, 0.9281], ["U", "2i", 0.502, 0.8142, 0.5741], ["W", "2i", 0.355, 0.4009, 0.7042], ["W", "2i", 0.3643, 0.0309, 0.7856], ["O", "2i", 0.1322, 0.3972, 0.666], ["O", "2i", 0.1503, 0.9229, 0.8286], ["O", "2i", 0.246, 0.62, 0.9277], ["O", "2i", 0.2605, 0.7399, 0.5303], ["O", "2i", 0.2563, 0.1161, 0.3814], ["O", "2i", 0.2641, 0.2411, 0.0727], ["O", "2i", 0.2859, 0.1951, 0.7454], ["O", "2i", 0.4456, 0.0438, 0.6143], ["O", "2i", 0.4674, 0.8731, 0.7915], ["O", "2i", 0.4609, 0.4324, 0.8807], ["O", "2i", 0.4612, 0.3629, 0.5655], ["O", "2i", 0.4724, 0.6097, 0.7048], ["O", "2i", 0.4858, 0.8668, 0.0791]], "relaxed_in": "r²SCAN", "starting_structure": "a measured one from the Crystallography Open Database"}, "ground_state": {"method": "r²SCAN", "program": "our DFT code", "energy_above_hull_meV_per_atom": 0, "magnetic_order": "none"}, "notes_on_the_results": {"notes": ["The basins leave out 6% of the cell, where the density is under 0.001 electrons per bohr³.", "The remaining notes are on the crystal's structure and ground state.", "The ground state's band edges weren't searched for again with spin–orbit coupling, so its gap with that may be too wide."]}, "run_times": {"this_property": ["Our DFT code, r²SCAN single point with Bader charges (38 atoms, 60 k-points): 59 s on 16 vCPUs (AMD EPYC)."]}}